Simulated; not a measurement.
{"formula": "HoB2", "space_group": "P6/mmm", "property": "relaxed structure and ground state", "method": {"name": "BLYP", "program": "our DFT code", "in_general": "The crystal is relaxed with density functional theory in our DFT code, a plane-wave PAW code, using BLYP, a GGA functional, with spin. DFT starts from a learned potential's guess (PET-MAD or PET-OMat) where that lies near the starting structure, and from the starting structure too where the guess goes far. A few collinear magnetic orders are tried wherever a moment survives, and the relaxation keeps the starting symmetry unless such an order lowers it. All this is at 0 K, for perfectly ordered crystals, without zero-point energy, spin–orbit coupling, a Hubbard U or long-range dispersion forces.", "caveats": ["Holding 4f in the core can leave false steps in formation energy against La and Lu, which keep it in the valence. We haven't measured them in BLYP. A frozen 4f shell overstates the lanthanides' contraction. In our r²SCAN tests against measured cells, insulators' volumes were typically 2% too large with Pr or Nd and 1 to 2% too small with Dy to Tm, against 0.5% too large with Y, La or Lu.", "Our PAW files hold the 4f electrons of Ho in the core, as those of a trivalent ion, so its 4f moments and levels are left out unless a method treats that shell by name."]}, "notes": ["Ho is calculated as trivalent, with its 4f electrons held in the core, so their moment and levels are left out. Its PAW file is pslibrary's, regenerated by Quantum ESPRESSO 7.5's atomic code with an added f projector that was set by agreement with VASP.", "Holding 4f in the core can leave false steps in formation energy against La and Lu, which keep it in the valence. We haven't measured them in BLYP. A frozen 4f shell overstates the lanthanides' contraction. In our r²SCAN tests against measured cells, insulators' volumes were typically 2% too large with Pr or Nd and 1 to 2% too small with Dy to Tm, against 0.5% too large with Y, La or Lu."], "structure": {"cell": {"a": 3.304, "c": 3.891}, "sites": [["Ho", "1a", 0, 0, 0], ["B", "2d", "1/3", "2/3", 0.5]], "relaxed_in": "BLYP", "starting_structure": "a measured one from the Crystallography Open Database", "before_relaxation": {"space_group": "P6/mmm", "cell": {"a": 3.281, "c": 3.813}, "sites": [["Ho", "1a", 0, 0, 0], ["B", "2d", "1/3", "2/3", 0.5]]}}, "values": {"volume_Å3_per_atom": 12.26, "density_g_per_cm3": 8.42, "formation_energy_eV_per_atom": -0.539, "band_gap_eV": 0.0, "magnetic_order_without_4f_moments": "none"}, "measured": ["Measured at an unlisted temperature: a = 3.281 Å and c = 3.813 Å (Institute of Physics, Conference Series 37, 255, 1978; COD 1510717). The relaxed volume is 3.5% larger."], "notes_on_the_results": {"notes": ["Relaxed HoB₂: space group P6/mmm, 3 atoms in the primitive cell, 12.26 Å³ per atom, 8.42 g/cm³", "Neighbours: Ho has 12 B at 2.72 Å and 6 Ho at 3.30 Å. B has 3 B at 1.91 Å and 6 Ho at 2.72 Å.", "Formation energy: −0.539 eV per atom, from hcp Ho (space group P6_3/mmc) and α-rhombohedral B (space group R-3m).", "Magnetism: no moments. No lower state came from starting with parallel spins. Ho's 4f moment is left out, since its 4f electrons are held in the core.", "Band gap (BLYP): none, so it is a metal. The density of states at the Fermi level, averaged over about 0.1 eV, is 0.32 per eV per atom."]}, "run_times": {"this_calculation": ["Our DFT code, BLYP single point, 4 runs (3 atoms): from 1 s (294 k-points, spin-polarised) to 2 s (1,089 k-points, spin-polarised, light settings) on 4 vCPUs (AMD EPYC), summing to 5 s.", "Our DFT code, BLYP relaxation, 2 runs (3 atoms): 4 s (1,440 k-points, 6 steps) and 8 s (6,800 k-points, 5 steps) on 4 vCPUs (AMD EPYC).", "Our DFT code, BLYP single point with band energies (3 atoms, 1,440 k-points, bands at 414 k-points): 1 s on 4 vCPUs (AMD EPYC).", "Together these used 72 vCPU-seconds."]}}